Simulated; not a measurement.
{"material": "Mo₀.₇₅W₀.₂₅S₂ on SnSe₂", "family": "stacked monolayers of unlike semiconductors", "design": {"first": "SnSe2", "second": "Mo0.75W0.25S2"}, "what": "The band offsets of one monolayer on another. The barrier for an electron is the second sheet's conduction edge less the first's, and for a hole the first's valence edge less the second's. Where a sheet's two faces are of different elements, the one named last faces the other sheet. A polar sheet's free structure may be given either way up. No sheet's stability was tested. Structures are Cartesian, in Å.", "method": "Each free sheet is relaxed in r²SCAN+rVV10 within its structure type, after a rough relaxation in PBEsol. Its band edges against the vacuum are HSE06's, with r²SCAN's shift by spin–orbit coupling. A slightly strained common cell, relaxed in r²SCAN+rVV10, adds the dipole that joining makes. It stands for a twisted or incommensurate stack, on which the spacing and binding depend. The sheets' mixing of states and screening of each other are left out, as are excitons, and an alloy is one ordered cell. All is in VASP, without spin polarisation.", "check_against_measurements": {"summary": "No barrier for electrons was scored against a measurement in this family. Five between dichalcogenides of Mo, W or Pt were missed by 0.07 eV on average (Baranowski 2017, Li 2021, Catanzaro 2023, Zhao 2024, Zhang 2025). The one that was found for another sheet, from MoS₂ into BN, is converted from two measurements for holes that disagree (Xing 2020, Huberich 2026), and the calculation is 1.3 eV under their mean. The barrier for holes failed its check, mostly through doubtful measurements that it missed by up to 2.8 eV, as from WSe₂ into SnS₂ (Zribi 2019). It was 0.4 to 0.5 eV too small into BN from three dichalcogenides (Ulstrup 2019, Sushko 2020, Magorrian 2022), and 0.4 too large from MoSe₂ into PbI₂ (Xiao 2020). From WS₂ into GaS it is 0.97 eV, against 0.58 for stoichiometric GaS and 0.92 for a sulphur-poor film (Lu 2021). The least change below is a guess from those misses. No binding energy was checked.", "properties": {"barrier for electrons": {"bar": "unchecked", "least_change_taken_as_resolved": "0.6 eV"}}, "failed": {"barrier for holes": "an error in a change of 1.12 eV, against a bar of 0.35 and 1.07 for predicting no change, mostly through three doubtful measurements among nine"}}, "caution": "Some of these results are doubtful; see the notes after them.", "first": {"name": "SnSe2", "formula": "SnSe2", "structure_type": "octahedra, like CdI₂", "edges_against_the_facing_vacuum_eV": {"r2SCAN": {"valence": -6.34, "conduction": -5.214}, "HSE06": {"valence": -6.574, "conduction": -5.08}, "HSE06_with_spin_orbit_shift": {"valence": -6.52, "conduction": -5.068}}, "edges_in_this_cell's_zone": ["Γ", "M"], "gap_eV": 1.452, "least_direct_gap_eV": 1.83, "vacuum_rise_from_far_to_facing_side_eV": -0.0, "before_relaxing": {"symbols": ["Se", "Sn", "Se"], "cell": [[3.7037, 0.0, 0.0], [-1.85185, 3.207498, 0.0], [0.0, 0.0, 16.922763]], "positions": [[-0.0, 2.138332, 7.0], [0.0, 0.0, 8.461381], [1.85185, 1.069166, 9.922763]]}, "relaxed": {"symbols": ["Se", "Sn", "Se"], "cell": [[3.819432, 0.0, 0.0], [-1.909716, 3.307725, 0.0], [0.0, 0.0, 17.158352]], "positions": [[-0.0, 2.20515, 7.0], [-0.0, 0.0, 8.579176], [1.909716, 1.102575, 10.158352]]}}, "second": {"name": "Mo0.75W0.25S2", "formula": "Mo3WS8", "structure_type": "trigonal prisms, with the metals ordered in a 2×2 cell", "edges_against_the_facing_vacuum_eV": {"r2SCAN": {"valence": -6.063, "conduction": -4.268}, "HSE06": {"valence": -6.303, "conduction": -4.122}, "HSE06_with_spin_orbit_shift": {"valence": -6.196, "conduction": -4.132}}, "edges_in_this_cell's_zone": ["K", "K"], "gap_eV": 2.064, "least_direct_gap_eV": 2.064, "vacuum_rise_from_far_to_facing_side_eV": 0.0, "before_relaxing": {"symbols": ["S", "Mo", "S", "S", "Mo", "S", "S", "Mo", "S", "S", "W", "S"], "cell": [[6.3142, 0.0, 0.0], [-3.1571, 5.468258, 0.0], [0.0, 0.0, 17.153204]], "positions": [[-0.0, 1.822753, 7.0], [0.0, 0.0, 8.576602], [-0.0, 1.822753, 10.153204], [-1.57855, 4.556881, 7.0], [-1.57855, 2.734129, 8.576602], [-1.57855, 4.556881, 10.153204], [3.1571, 1.822753, 7.0], [3.1571, 0.0, 8.576602], [3.1571, 1.822753, 10.153204], [1.57855, 4.556881, 7.0], [1.57855, 2.734129, 8.576602], [1.57855, 4.556881, 10.153204]]}, "relaxed": {"symbols": ["S", "Mo", "S", "S", "Mo", "S", "S", "Mo", "S", "S", "W", "S"], "cell": [[6.349669, 0.0, 0.0], [-3.174834, 5.498974, 0.0], [0.0, 0.0, 17.115936]], "positions": [[0.002438, 1.834399, 7.001207], [-3.170105, 5.496244, 8.557968], [0.002438, 1.834399, 10.114729], [-1.587417, 4.582479, 7.0], [-1.587417, 2.754948, 8.557968], [-1.587417, 4.582479, 10.115936], [3.172396, 1.834399, 7.001207], [-0.00473, 5.496244, 8.557968], [3.172396, 1.834399, 10.114729], [1.587417, 4.579663, 7.001207], [1.587417, 2.749487, 8.557968], [1.587417, 4.579663, 10.114729]]}}, "alignment": "type II, with electrons in SnSe₂ and holes in Mo₀.₇₅W₀.₂₅S₂, 1.10 eV apart", "barriers_from_first_into_second_eV": {"electron": 0.963, "hole": -0.351}, "stack": {"principal_strains": [[0.0045, 0.0045], [-0.0045, -0.0045]], "spacing_A": 3.445, "rigid_binding_meV_per_A2": 15.1, "rise_of_second_sheet_by_the_dipole_eV": 0.027, "before_relaxing": {"symbols": ["Se", "Sn", "Se", "Se", "Sn", "Se", "Se", "Sn", "Se", "Se", "Sn", "Se", "Se", "Sn", "Se", "Se", "Sn", "Se", "Se", "Sn", "Se", "Se", "Sn", "Se", "Se", "Sn", "Se", "Se", "Sn", "Se", "Se", "Sn", "Se", "Se", "Sn", "Se", "Se", "Sn", "Se", "Se", "Sn", "Se", "Se", "Sn", "Se", "Se", "Sn", "Se", "Se", "Sn", "Se", "Se", "Sn", "Se", "Se", "Sn", "Se", "S", "Mo", "S", "S", "Mo", "S", "S", "Mo", "S", "S", "W", "S", "S", "Mo", "S", "S", "Mo", "S", "S", "Mo", "S", "S", "W", "S", "S", "Mo", "S", "S", "Mo", "S", "S", "Mo", "S", "S", "W", "S", "S", "Mo", "S", "S", "Mo", "S", "S", "Mo", "S", "S", "W", "S", "S", "Mo", "S", "S", "Mo", "S", "S", "Mo", "S", "S", "W", "S", "S", "Mo", "S", "S", "Mo", "S", "S", "Mo", "S", "S", "W", "S", "S", "Mo", "S", "S", "Mo", "S", "S", "Mo", "S", "S", "W", "S"], "cell": [[16.724252, 0.0, 0.0], [8.362126, 14.483626, 0.0], [0.0, 0.0, 23.613288]], "positions": [[14.963805, 4.065579, 7.0], [17.164364, 3.811481, 8.579176], [16.28414, 5.84427, 10.158352], [11.442909, 2.540987, 7.0], [13.643469, 2.286888, 8.579176], [12.763245, 4.319678, 10.158352], [7.922014, 1.016395, 7.0], [10.122574, 0.762296, 8.579176], [9.24235, 2.795086, 10.158352], [18.924812, 9.401652, 7.0], [21.125371, 9.147553, 8.579176], [20.245147, 11.180343, 10.158352], [15.403916, 7.87706, 7.0], [17.604476, 7.622961, 8.579176], [16.724252, 9.655751, 10.158352], [11.883021, 6.352468, 7.0], [14.083581, 6.098369, 8.579176], [13.203357, 8.131159, 10.158352], [8.362126, 4.827875, 7.0], [10.562686, 4.573777, 8.579176], [9.682462, 6.606566, 10.158352], [4.841231, 3.303283, 7.0], [7.04179, 3.049184, 8.579176], [6.161567, 5.081974, 10.158352], [1.320336, 1.778691, 7.0], [3.520895, 1.524592, 8.579176], [2.640671, 3.557382, 10.158352], [14.523693, 0.254099, 7.0], [0.0, 0.0, 8.579176], [15.844028, 2.03279, 10.158352], [19.364924, 13.213133, 7.0], [21.565483, 12.959034, 8.579176], [12.323133, 0.508197, 10.158352], [15.844028, 11.688541, 7.0], [18.044588, 11.434442, 8.579176], [17.164364, 13.467232, 10.158352], [12.323133, 10.163948, 7.0], [14.523693, 9.90985, 8.579176], [13.643469, 11.942639, 10.158352], [8.802238, 8.639356, 7.0], [11.002797, 8.385257, 8.579176], [10.122574, 10.418047, 10.158352], [5.281343, 7.114764, 7.0], [7.481902, 6.860665, 8.579176], [6.601678, 8.893455, 10.158352], [18.4847, 5.590172, 7.0], [3.961007, 5.336073, 8.579176], [19.805035, 7.368863, 10.158352], [12.763245, 13.975429, 7.0], [14.963805, 13.72133, 8.579176], [5.721455, 1.270494, 10.158352], [9.24235, 12.450837, 7.0], [11.442909, 12.196738, 8.579176], [10.562686, 14.229528, 10.158352], [22.445707, 10.926244, 7.0], [7.922014, 10.672146, 8.579176], [23.766042, 12.704935, 10.158352], [20.017974, 8.790676, 16.612081], [5.084799, 4.312288, 15.05532], [20.017974, 8.790676, 13.498559], [3.893768, 5.687571, 16.613288], [4.489284, 7.406676, 15.05532], [3.893768, 5.687571, 13.497352], [17.036087, 9.823632, 16.612081], [18.831476, 5.34375, 15.05532], [17.036087, 9.823632, 13.498559], [17.632465, 6.724765, 16.612081], [18.228842, 8.446358, 15.05532], [17.632465, 6.724765, 13.498559], [14.045027, 10.859766, 16.612081], [15.836104, 6.381377, 15.05532], [14.045027, 10.859766, 13.498559], [14.645073, 7.756661, 16.613288], [15.240588, 9.475766, 15.05532], [14.645073, 7.756661, 13.497352], [11.06314, 11.892722, 16.612081], [12.858529, 7.41284, 15.05532], [11.06314, 11.892722, 13.498559], [11.659518, 8.793854, 16.612081], [12.255895, 10.515447, 15.05532], [11.659518, 8.793854, 13.498559], [15.239616, 4.652497, 16.612081], [17.030693, 0.174109, 15.05532], [15.239616, 4.652497, 13.498559], [15.839663, 1.549392, 16.613288], [16.435178, 3.268497, 15.05532], [15.839663, 1.549392, 13.497352], [12.25773, 5.685453, 16.612081], [14.053118, 1.205571, 15.05532], [12.25773, 5.685453, 13.498559], [12.854107, 2.586586, 16.612081], [13.450484, 4.308179, 15.05532], [12.854107, 2.586586, 13.498559], [9.266669, 6.721587, 16.612081], [11.057746, 2.243198, 15.05532], [9.266669, 6.721587, 13.498559], [9.866715, 3.618482, 16.613288], [10.462231, 5.337587, 15.05532], [9.866715, 3.618482, 13.497352], [6.284782, 7.754543, 16.612081], [8.080171, 3.274661, 15.05532], [6.284782, 7.754543, 13.498559], [6.88116, 4.655675, 16.612081], [7.477537, 6.377268, 15.05532], [6.88116, 4.655675, 13.498559], [10.461258, 0.514318, 16.612081], [20.614462, 10.519556, 15.05532], [10.461258, 0.514318, 13.498559], [19.423431, 11.89484, 16.613288], [20.018946, 13.613945, 15.05532], [19.423431, 11.89484, 13.497352], [7.479372, 1.547274, 16.612081], [17.636886, 11.551019, 15.05532], [7.479372, 1.547274, 13.498559], [16.437875, 12.932033, 16.612081], [8.672127, 0.17, 15.05532], [16.437875, 12.932033, 13.498559], [4.488311, 2.583408, 16.612081], [14.641514, 12.588646, 15.05532], [4.488311, 2.583408, 13.498559], [13.450484, 13.963929, 16.613288], [5.683873, 1.199408, 15.05532], [13.450484, 13.963929, 13.497352], [18.230677, 3.616364, 16.612081], [11.663939, 13.620108, 15.05532], [18.230677, 3.616364, 13.498559], [2.102802, 0.517496, 16.612081], [2.699179, 2.239089, 15.05532], [2.102802, 0.517496, 13.498559], [8.072079, 12.928855, 16.612081], [9.863157, 8.450467, 15.05532], [8.072079, 12.928855, 13.498559], [8.672126, 9.82575, 16.613288], [9.267641, 11.544855, 15.05532], [8.672126, 9.82575, 13.497352], [21.814445, 13.961811, 16.612081], [6.885581, 9.481929, 15.05532], [21.814445, 13.961811, 13.498559], [22.410823, 10.862944, 16.612081], [23.0072, 12.584537, 15.05532], [22.410823, 10.862944, 13.498559]]}, "relaxed": {"symbols": ["Se", "Sn", "Se", "Se", "Sn", "Se", "Se", "Sn", "Se", "Se", "Sn", "Se", "Se", "Sn", "Se", "Se", "Sn", "Se", "Se", "Sn", "Se", "Se", "Sn", "Se", "Se", "Sn", "Se", "Se", "Sn", "Se", "Se", "Sn", "Se", "Se", "Sn", "Se", "Se", "Sn", "Se", "Se", "Sn", "Se", "Se", "Sn", "Se", "Se", "Sn", "Se", "Se", "Sn", "Se", "Se", "Sn", "Se", "Se", "Sn", "Se", "S", "Mo", "S", "S", "Mo", "S", "S", "Mo", "S", "S", "W", "S", "S", "Mo", "S", "S", "Mo", "S", "S", "Mo", "S", "S", "W", "S", "S", "Mo", "S", "S", "Mo", "S", "S", "Mo", "S", "S", "W", "S", "S", "Mo", "S", "S", "Mo", "S", "S", "Mo", "S", "S", "W", "S", "S", "Mo", "S", "S", "Mo", "S", "S", "Mo", "S", "S", "W", "S", "S", "Mo", "S", "S", "Mo", "S", "S", "Mo", "S", "S", "W", "S", "S", "Mo", "S", "S", "Mo", "S", "S", "Mo", "S", "S", "W", "S"], "cell": [[16.724252, 0.0, 0.0], [8.362126, 14.483626, 0.0], [0.0, 0.0, 23.72559]], "positions": [[14.96341, 4.066279, 7.000495], [17.164179, 3.812033, 8.576181], [16.282899, 5.846484, 10.156319], [11.44191, 2.541265, 7.002625], [13.643001, 2.288352, 8.576828], [12.764907, 4.317928, 10.156698], [7.920972, 1.015764, 7.001557], [10.122831, 0.761978, 8.577168], [9.238818, 2.793286, 10.153818], [18.924369, 9.401806, 7.002204], [21.125238, 9.148492, 8.576766], [20.247466, 11.174966, 10.154813], [15.403629, 7.87624, 7.001496], [17.603913, 7.621295, 8.576939], [16.72074, 9.654905, 10.148358], [11.884117, 6.351871, 7.001566], [14.083766, 6.098426, 8.576858], [13.200873, 8.131441, 10.156215], [8.361499, 4.827613, 7.002812], [10.563685, 4.573849, 8.576403], [9.685866, 6.60427, 10.148571], [4.842256, 3.303257, 7.001697], [7.041386, 3.047536, 8.576713], [6.157315, 5.085217, 10.151859], [1.320774, 1.778454, 7.002139], [3.522455, 1.524515, 8.576661], [2.643343, 3.556032, 10.154482], [14.523786, 0.254425, 7.002073], [6.8e-05, -0.000999, 8.574749], [15.845709, 2.037117, 10.149065], [19.36604, 13.212358, 7.00138], [21.565873, 12.95883, 8.576715], [12.322414, 0.508851, 10.156083], [15.843739, 11.689187, 7.00228], [18.045812, 11.435002, 8.575998], [17.169538, 13.469926, 10.152725], [12.323756, 10.164103, 7.001758], [14.523087, 9.91001, 8.576569], [13.644262, 11.946256, 10.154635], [8.802808, 8.638866, 7.002135], [11.00337, 8.385693, 8.57671], [10.123638, 10.418773, 10.156477], [5.281388, 7.116483, 7.002251], [7.481096, 6.861702, 8.575994], [6.604563, 8.897062, 10.155436], [18.484589, 5.589625, 7.001674], [3.961171, 5.335709, 8.577181], [19.804102, 7.366298, 10.155978], [12.763009, 13.976457, 7.000584], [14.962828, 13.72191, 8.576521], [5.721494, 1.269985, 10.157928], [9.241274, 12.450044, 7.002079], [11.442904, 12.196577, 8.576918], [10.562792, 14.223802, 10.151289], [22.445953, 10.926138, 7.0], [7.920614, 10.671231, 8.576992], [23.760315, 12.70578, 10.154201], [20.019001, 8.790839, 16.721833], [5.085248, 4.31174, 15.160279], [20.019084, 8.793524, 13.597633], [3.893105, 5.687791, 16.722943], [4.488719, 7.406618, 15.159727], [3.894809, 5.686326, 13.594928], [17.036008, 9.823854, 16.72559], [18.831062, 5.344151, 15.159316], [17.038315, 9.825661, 13.608862], [17.632242, 6.723704, 16.72264], [18.230112, 8.446049, 15.161946], [17.632933, 6.725155, 13.595677], [14.045671, 10.859601, 16.72231], [15.83681, 6.380737, 15.15906], [14.048436, 10.857015, 13.600941], [14.645809, 7.756232, 16.72347], [15.241681, 9.474983, 15.162759], [14.647702, 7.755891, 13.594886], [11.063101, 11.893052, 16.721405], [12.858932, 7.413683, 15.159182], [11.063583, 11.894155, 13.596571], [11.65928, 8.792937, 16.72149], [12.256083, 10.514783, 15.159215], [11.658151, 8.79266, 13.596462], [15.239696, 4.652831, 16.721377], [0.307484, 0.173914, 15.165141], [15.238041, 4.650393, 13.596831], [15.838991, 1.548928, 16.725194], [16.434263, 3.268034, 15.16235], [15.839944, 1.54582, 13.606787], [12.25749, 5.686818, 16.721978], [14.052031, 1.204457, 15.161468], [12.256638, 5.688568, 13.598371], [12.853539, 2.586421, 16.722699], [13.449362, 4.307731, 15.159289], [12.85465, 2.585984, 13.595328], [9.26639, 6.721921, 16.724958], [11.05864, 2.243027, 15.159325], [9.263729, 6.721976, 13.608487], [9.867992, 3.61846, 16.723527], [10.462363, 5.339149, 15.16313], [9.869588, 3.622351, 13.601003], [6.28374, 7.755293, 16.723094], [8.081756, 3.273832, 15.161728], [6.282387, 7.752277, 13.599319], [6.881106, 4.654715, 16.723513], [7.476144, 6.376842, 15.164085], [6.884728, 4.652725, 13.604851], [10.462322, 0.514673, 16.722004], [20.614525, 10.520515, 15.15964], [10.459836, 0.514841, 13.595351], [19.424162, 11.89594, 16.723885], [20.018924, 13.615258, 15.159671], [19.42037, 11.897379, 13.600614], [7.478662, 1.546941, 16.720997], [17.636317, 11.551417, 15.165133], [7.480045, 1.546803, 13.595366], [16.436612, 12.932064, 16.723454], [8.672247, 0.169742, 15.160193], [16.434155, 12.928373, 13.605202], [4.489297, 2.583988, 16.722687], [14.639983, 12.58795, 15.161415], [4.489261, 2.584923, 13.594553], [13.449899, 13.964253, 16.723445], [5.683614, 1.199581, 15.158058], [13.449221, 13.963421, 13.592616], [18.230468, 3.617544, 16.722064], [11.663701, 13.620748, 15.160087], [18.227017, 3.617185, 13.601182], [2.10386, 0.51753, 16.724165], [2.699481, 2.240789, 15.161498], [2.101126, 0.521581, 13.604645], [8.072485, 12.928378, 16.723], [9.862292, 8.451149, 15.161542], [8.076489, 12.929145, 13.603459], [8.67144, 9.826088, 16.724226], [9.268536, 11.544108, 15.160247], [8.670104, 9.825162, 13.594429], [21.813861, 13.96146, 16.722707], [6.884972, 9.481239, 15.159147], [21.816311, 13.959959, 13.596325], [22.41118, 10.862576, 16.720571], [23.007471, 12.584559, 15.159636], [22.411444, 10.862814, 13.593966]]}}, "notes_on_the_results": {"warnings": ["One barrier is too near zero for this method to settle the type of alignment."]}, "run_times": ["r²SCAN+rVV10 relaxation of a free sheet in VASP, on 8×8 k-points (3 atoms): 211 s on 16 vCPUs (AMD EPYC).", "r²SCAN and HSE06 bands of a free sheet in VASP, on 12×12 k-points (3 atoms): 139 s on 16 vCPUs (Intel Xeon).", "r²SCAN bands of a free sheet with spin–orbit coupling in VASP, on 24×24 k-points (3 atoms): 206 s on 16 vCPUs (AMD EPYC).", "r²SCAN+rVV10 relaxation of a free sheet in VASP, on 5×5 k-points (12 atoms): 1,232 s on 16 vCPUs (AMD EPYC).", "r²SCAN and HSE06 bands of a free sheet in VASP, on 6×6 k-points (12 atoms): 206 s on 60 vCPUs (Intel Xeon).", "r²SCAN bands of a free sheet with spin–orbit coupling in VASP, on 6×6 k-points (12 atoms): 203 s on 60 vCPUs (Intel Xeon).", "r²SCAN+rVV10 search for the stack's spacing in VASP, on 2×2 k-points (141 atoms): 11,059 s on 60 vCPUs (Intel Xeon).", "r²SCAN+rVV10 relaxation of the stack in VASP, on 2×2 k-points (141 atoms): 3,930 s on 60 vCPUs (Intel Xeon).", "r²SCAN+rVV10 energy and dipole of the stack in VASP, on 2×2 k-points (141 atoms): 12,032 s on 60 vCPUs (Intel Xeon).", "r²SCAN+rVV10 energy and dipole of the stack's lower sheet in VASP, on 2×2 k-points (57 atoms): 754 s on 60 vCPUs (Intel Xeon).", "r²SCAN+rVV10 energy and dipole of the stack's upper sheet in VASP, on 2×2 k-points (84 atoms): 2,383 s on 60 vCPUs (AMD EPYC)."]}